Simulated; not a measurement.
{"material": "amorphous Al₅₁Hf₄₉ oxide", "family": "amorphous high-κ oxides", "design": {"base": "Hf", "second": "Al", "second_percent": 51, "third": null, "third_percent": 0, "fourth": null, "fourth_percent": 0, "nitrogen": 0}, "nominal_atomic_percent": {"Al": 18.58, "Hf": 17.85, "O": 63.57}, "method": "One cell of this glass, which learned potentials quenched from the melt and DFT then relaxed. One cell's values scatter about the glass's. Springs kept the hot anions from pairing. So fast a quench leaves more disorder than a real glass has, and the composition may really crystallise or unmix. VASP then calculated the cells in r²SCAN+rVV10 at one k-point, without spin. A cell counts as relaxed if no force is over 0.15 eV/Å. A learned potential proposes how the ions follow a strain or a field, and directions in which it slides are pinned. That can leave one cell's modulus a fifth too high. The moduli are Voigt's averages, an upper bound. Neighbours are counted within 1.32 times the cation's usual distance to its three nearest anions, and their means are over the cations. The mean bond length averages each kind of bond's median. The formation energy is from the elements' crystals and molecules, whose runs had their own cutoff and k-meshes, with no correction. The electrons' responses are plain r²SCAN's. The spectrum is of independent electrons on a finer mesh, with the empty bands raised by HSE06's shift. Tauc's line is fitted where α is 30,000 to 200,000 per cm, and no gap is given where it ends well below the cells' lowest transitions. The index is at 633 nm, from ε∞ in a finite field, with that spectrum's dispersion.", "check_against_measurements": {"summary": "Against measurements on dense films and bulk glasses of oxides and oxynitrides, this method's mean error, and its root-mean-square error in a change, were: density 1% low and 5% (45 cases); Young's modulus 18% low and 21% (29 cases); index 1% high and 3% (34 cases); dielectric constant κ 3% low and 37% (76 cases); Tauc gap 13% low and 23% (31 cases, and 1 with no value). Over amorphous materials of all sorts, they were 1% high and 2% for 50 bond lengths, and 1% high and 13% for 53 coordination numbers. No formation energy or thermal conductivity was compared.", "properties": {"density": {"bar": "met", "least_change_taken_as_resolved": "12%"}, "Young's modulus": {"bar": "missed, with an error in a change of 21% (23% among films), against a bar of 11% and 64% for predicting no change", "least_change_taken_as_resolved": "26%"}, "refractive index": {"bar": "missed, with an error in a change of 4.1% among films, against a bar of 3.5% and 19% for predicting no change", "least_change_taken_as_resolved": "7%"}, "dielectric constant κ": {"bar": "missed, with an error in a change of 37% (45% among films), against a bar of 15% and 90% for predicting no change", "least_change_taken_as_resolved": "57%"}, "Tauc gap": {"bar": "missed, with an error in a change of 23%, against a bar of 9% and 39% for predicting no change", "least_change_taken_as_resolved": "26%"}, "mean bond length": {"bar": "missed, with an error in a change of 2.7% among films, against a bar of 2% and 22% for predicting no change", "least_change_taken_as_resolved": "4%"}, "mean coordination number": {"bar": "missed, with an error in a change of 13% (15% among films), against a bar of 10% and 69% for predicting no change", "least_change_taken_as_resolved": "17%"}}}, "atoms_in_the_cell": {"Al": 18, "Hf": 18, "O": 63}, "density_g_per_cm3": 6.737, "youngs_modulus_gpa": 157.812, "mean_coordination": 5.528, "mean_bond_length_angstrom": 1.986, "formation_energy_ev_per_atom": -3.478, "static_dielectric_constant": 13.196, "refractive_index": 1.903, "tauc_gap_ev": 5.629, "bulk_modulus_gpa": 130.94, "shear_modulus_gpa": 60.738, "electronic_dielectric_constant": 3.536, "hse06_gap_between_levels_at_gamma_ev": 5.451, "failures": [], "structure_from_the_learned_potential": {"cubic_cell_side_angstrom": 10.507, "positions_angstrom": {"Al": [[9.632, 7.131, 1.772], [8.209, 8.04, 4.594], [3.527, 2.056, 8.799], [3.099, 9.675, 9.487], [1.036, 3.812, 8.248], [7.372, 3.78, 6.3], [4.334, 4.867, 1.206], [1.529, 5.743, 10.469], [9.352, 2.547, 7.537], [4.13, 4.257, 7.359], [1.887, 2.436, 1.071], [7.357, 4.743, 1.847], [2.735, 6.061, 6.222], [4.927, 9.512, 1.707], [4.115, 6.767, 9.12], [6.183, 7.278, 2.393], [0.042, 8.502, 9.871], [1.771, 5.224, 2.698]], "Hf": [[9.503, 9.601, 7.143], [1.685, 8.293, 4.887], [8.868, 2.004, 2.035], [9.898, 6.185, 7.276], [0.24, 1.001, 9.661], [9.939, 9.861, 3.177], [5.25, 1.931, 2.273], [7.182, 0.963, 5.136], [7.298, 6.761, 10.247], [7.451, 10.202, 0.037], [2.866, 0.802, 4.002], [6.643, 2.909, 9.646], [4.857, 4.119, 4.462], [6.835, 6.553, 7.104], [5.772, 9.881, 7.836], [4.874, 8.771, 4.808], [0.157, 2.893, 4.885], [2.051, 8.201, 1.662]], "O": [[0.852, 4.266, 3.785], [10.213, 0.973, 7.562], [5.682, 0.459, 0.965], [7.719, 10.433, 6.924], [5.788, 6.27, 8.884], [4.95, 3.104, 8.443], [5.724, 5.984, 1.268], [6.601, 7.485, 4.126], [1.597, 7.56, 10.25], [1.932, 4.183, 1.016], [3.301, 4.489, 5.715], [0.758, 5.407, 8.878], [3.419, 9.419, 0.742], [10.324, 8.013, 8.127], [6.962, 8.713, 9.127], [8.664, 10.357, 1.739], [7.998, 1.836, 0.22], [8.58, 7.729, 6.292], [8.264, 5.295, 6.098], [8.278, 6.21, 8.5], [6.473, 8.552, 1.147], [3.415, 5.908, 0.026], [5.514, 0.033, 5.805], [1.084, 6.641, 6.079], [9.183, 7.469, 0.061], [7.757, 3.248, 7.98], [5.725, 4.934, 6.454], [3.396, 5.832, 7.826], [9.562, 7.789, 3.476], [2.616, 3.25, 7.863], [4.236, 2.342, 4.072], [8.747, 3.868, 2.449], [6.233, 2.799, 5.432], [1.611, 9.697, 3.208], [8.696, 2.448, 5.8], [9.991, 1.362, 3.654], [7.091, 1.561, 3.139], [0.172, 8.818, 1.409], [0.007, 3.918, 6.791], [2.241, 1.809, 9.969], [1.362, 9.867, 9.382], [3.948, 0.398, 8.482], [5.806, 8.17, 6.574], [1.7, 1.806, 5.199], [4.971, 3.228, 0.635], [0.606, 6.129, 1.525], [2.991, 1.607, 2.107], [4.734, 10.439, 3.275], [0.25, 1.712, 1.087], [7.408, 4.586, 0.047], [9.358, 10.0, 9.575], [1.936, 7.031, 3.315], [6.51, 0.838, 9.054], [8.163, 9.794, 4.358], [7.927, 6.453, 1.956], [0.105, 9.435, 5.446], [4.129, 8.466, 8.772], [3.596, 4.92, 2.855], [6.066, 3.994, 2.856], [4.539, 8.044, 2.759], [3.543, 7.321, 5.372], [3.069, 9.71, 5.29], [10.305, 2.89, 9.074]]}}, "structure_relaxed_by_dft": {"cubic_cell_side_angstrom": 10.507, "positions_angstrom": {"Al": [[9.636, 7.128, 1.775], [8.211, 8.04, 4.595], [3.53, 2.063, 8.803], [3.098, 9.687, 9.474], [1.035, 3.82, 8.253], [7.367, 3.786, 6.301], [4.328, 4.856, 1.208], [1.526, 5.747, 10.472], [9.357, 2.554, 7.535], [4.136, 4.262, 7.366], [1.891, 2.431, 1.069], [7.344, 4.749, 1.856], [2.735, 6.063, 6.224], [4.932, 9.529, 1.699], [4.114, 6.774, 9.124], [6.172, 7.281, 2.387], [0.051, 8.507, 9.876], [1.765, 5.219, 2.693]], "Hf": [[9.497, 9.594, 7.157], [1.679, 8.29, 4.885], [8.859, 2.008, 2.034], [9.904, 6.18, 7.28], [0.228, 1.004, 9.666], [9.945, 9.863, 3.164], [5.242, 1.935, 2.279], [7.184, 0.966, 5.13], [7.311, 6.745, 10.247], [7.455, 10.192, 0.034], [2.874, 0.805, 4.02], [6.653, 2.898, 9.641], [4.857, 4.115, 4.473], [6.841, 6.564, 7.111], [5.773, 9.888, 7.828], [4.872, 8.77, 4.804], [0.147, 2.885, 4.886], [2.078, 8.207, 1.665]], "O": [[0.857, 4.247, 3.78], [10.203, 0.974, 7.566], [5.693, 0.472, 0.963], [7.715, 10.438, 6.923], [5.788, 6.275, 8.896], [4.962, 3.102, 8.437], [5.726, 5.966, 1.285], [6.6, 7.489, 4.115], [1.598, 7.561, 10.258], [1.945, 4.18, 1.001], [3.306, 4.49, 5.721], [0.751, 5.417, 8.879], [3.427, 9.433, 0.726], [10.327, 8.007, 8.133], [6.969, 8.71, 9.111], [8.662, 10.355, 1.732], [8.022, 1.829, 0.207], [8.569, 7.731, 6.299], [8.262, 5.301, 6.104], [8.286, 6.215, 8.505], [6.463, 8.557, 1.141], [3.42, 5.923, 0.041], [5.509, 0.039, 5.792], [1.083, 6.642, 6.081], [9.184, 7.481, 0.068], [7.76, 3.251, 7.978], [5.727, 4.938, 6.461], [3.402, 5.842, 7.827], [9.567, 7.79, 3.475], [2.621, 3.268, 7.883], [4.238, 2.334, 4.086], [8.728, 3.872, 2.47], [6.231, 2.8, 5.433], [1.622, 9.691, 3.209], [8.693, 2.447, 5.798], [9.98, 1.357, 3.656], [7.092, 1.557, 3.136], [0.184, 8.817, 1.409], [0.013, 3.924, 6.787], [2.237, 1.797, 9.966], [1.356, 9.867, 9.378], [3.951, 0.407, 8.475], [5.8, 8.171, 6.566], [1.694, 1.804, 5.212], [4.969, 3.225, 0.619], [0.593, 6.109, 1.521], [2.992, 1.608, 2.115], [4.74, 10.446, 3.27], [0.249, 1.717, 1.097], [7.418, 4.574, 0.055], [9.36, 9.991, 9.566], [1.938, 7.02, 3.305], [6.514, 0.836, 9.054], [8.163, 9.791, 4.352], [7.926, 6.461, 1.951], [0.095, 9.424, 5.456], [4.13, 8.471, 8.77], [3.589, 4.904, 2.854], [6.05, 3.971, 2.848], [4.523, 8.055, 2.747], [3.538, 7.317, 5.364], [3.07, 9.705, 5.288], [10.306, 2.895, 9.073]]}}, "run_times": ["melt and quench on the learned potential PET-MAD-S 1.6 (with VASP's single points, to correct its pressure), 4 runs (96 to 99 atoms): 5,983 to 6,423 s each on 4 vCPUs (AMD EPYC).", "r²SCAN+rVV10 relaxation in VASP, 6 runs (96 to 99 atoms): 186 to 414 s each on 16 vCPUs (AMD EPYC, Intel Xeon).", "r²SCAN response to a field in VASP, 4 runs (96 to 99 atoms): 713 to 1,411 s each on 16 vCPUs (AMD EPYC, Intel Xeon).", "r²SCAN+rVV10 force constants in VASP, 4 runs (96 to 99 atoms): 509 to 709 s each on 16 vCPUs (AMD EPYC, Intel Xeon).", "r²SCAN+rVV10 elastic constants in VASP, 6 runs (96 to 99 atoms): 682 to 1,381 s each on 16 vCPUs (AMD EPYC, Intel Xeon).", "HSE06 levels in VASP, 4 runs (96 to 99 atoms): 112 to 274 s each on 16 vCPUs (AMD EPYC, Intel Xeon).", "r²SCAN optical spectrum in VASP, 4 runs (96 to 99 atoms): 355 to 711 s each on 16 vCPUs (AMD EPYC, Intel Xeon).", "melt and quench on the learned potential PET-MAD-S 1.6, 2 runs (96 atoms): 3,528 to 3,591 s each on 4 vCPUs (Intel Xeon)."]}